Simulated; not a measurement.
{"formula": "Sc5MgNi6", "space_group": "Immm", "property": "Bader charges", "method": {"name": "r²SCAN, with Bader's analysis of the density", "program": "our DFT code", "known_error": "In our tests on over 100 crystals, our DFT code's and VASP's mean charges of an element differed by 0.01 e in the median, and by about 0.3 e at most, in perchlorates, where our DFT code's match a calculation with all the electrons."}, "notes": ["Sites are numbered by element in the order of the structure's list, and are given only where an element's atoms differ by 0.05 e or more.", "A Bader charge is not an oxidation state: in a salt it's usually smaller, and in an alloy it also counts how the atoms share the space.", "Our own script averages the atoms' charges, and gives any maximum of the density on a bond between two like atoms of a non-metal or metalloid to those atoms.", "Electrons between the atoms, as in an electride, count as an atom's unless the density has a maximum there."], "structure": {"cell": {"a": 4.428, "b": 6.258, "c": 13.259}, "sites": [["Sc", "2a", 0, 0, 0], ["Sc", "4i", 0, 0, 0.34], ["Sc", "4j", 0.5, 0, 0.1688], ["Mg", "2d", 0.5, 0, 0.5], ["Ni", "4h", 0, 0.2646, 0.5], ["Ni", "8l", 0, 0.2437, 0.17]], "relaxed_in": "r²SCAN", "starting_structure": "a calculated one from the Alexandria database"}, "values": {"mean_charges_e": {"Sc": 1.48, "Mg": 1.54, "Ni": -1.49}, "charges_of_unlike_sites_e": {"Ni1": -1.55, "Ni2": -1.46}, "mean_basin_volumes_Å3": {"Sc": 10.7, "Mg": 5.9, "Ni": 20.7}}, "ground_state": {"method": "r²SCAN", "program": "our DFT code", "energy_above_hull_meV_per_atom": 20, "magnetic_order": "none"}, "run_times": {"this_property": ["Our DFT code, r²SCAN single point with Bader charges (12 atoms, 480 k-points): 52 s on 4 vCPUs (AMD EPYC)."]}}